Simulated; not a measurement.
{"formula": "SnSbTeSe2", "space_group": "P2_1/m", "property": "relaxed structure and formation energy", "method": {"name": "r²SCAN+rVV10", "program": "dft", "known_error": "On compounds with a large volume per atom in our tests, it missed measured formation enthalpies by 0.06 eV per atom and volumes by 1.7% on average. Its competing phases and elements may have used any of our builds. Put on one zero, their energies agreed within 0.13 meV per atom in nine of ten, but about one magnetic run in fifty ended in another state."}, "notes": ["A learned potential took the relaxation's first steps, and DFT finished it. No distortion of lower symmetry was looked for, except any that an order of spins or orbitals brings, so the crystal may be unstable against one.", "The values with spin–orbit coupling rest on a further run, with no atom moved. All the others leave it out.", "The hull is built from a list of measured and predicted phases of these elements, in the same method. Most of those were relaxed by a learned potential and then loosely by DFT, which in a few left the potential's cell as it was.", "The states at the Fermi level are averaged over about 0.1 eV.", "A label such as Se1 counts that element's sites, in the structure's order.", "Our list of phases has no other structure of this formula, so none was compared."], "structure": {"cell": {"a": 7.103, "b": 3.989, "c": 11.396, "beta": 107.88}, "sites": [["Sn", "2e", 0.1341, 0.25, 0.1413], ["Sb", "2e", 0.2548, 0.25, 0.4929], ["Te", "2e", 0.0113, 0.25, 0.6845], ["Se", "2e", 0.506, 0.25, 0.352], ["Se", "2e", 0.7508, 0.25, 0.9853]], "relaxed_in": "r²SCAN+rVV10", "before_relaxation": {"source": "a calculated one from the Alexandria database", "space_group": "P2_1/m", "cell": {"a": 7.341, "b": 4.056, "c": 11.519, "beta": 107.84}, "sites": [["Sn", "2e", 0.1308, 0.25, 0.1431], ["Sb", "2e", 0.2611, 0.25, 0.4963], ["Te", "2e", 0.0022, 0.25, 0.6765], ["Se", "2e", 0.5024, 0.25, 0.3524], ["Se", "2e", 0.7595, 0.25, 0.9847]]}}, "values": {"formation_energy_eV_per_atom": -0.251, "energy_above_hull_meV_per_atom": 74, "cohesive_energy_eV_per_atom": 3.09, "band_gap_eV": 0.0, "states_at_fermi_level_per_eV_per_atom": 0.33, "unenhanced_sommerfeld_coefficient_mJ_per_K2_per_mol_of_atoms": 0.77, "density_g_per_cm3": 5.68, "volume_Å3_per_atom": 30.73, "magnetic_order": "none", "formation_energy_with_spin_orbit_eV_per_atom": -0.243, "band_gap_with_spin_orbit_eV": 0.0, "states_at_fermi_level_with_spin_orbit_per_eV_per_atom": 0.33, "dimensions_of_bonding": 3, "is_polar": false, "nearest_neighbours_Å": {"Sn–Se": 2.73, "Sb–Se": 2.74, "Sb–Te": 3.05}, "neighbours": {"Sn": "4 Se (2 at 2.73, 1 at 2.76 and 1 at 2.98 Å) and 2 Te at 3.20 Å [SnSe₄Te₂ octahedron, angles 77 to 95°]", "Sb": "3 Se (1 at 2.74 and 2 at 2.85 Å) and 3 Te (2 at 3.05 and 1 at 3.17 Å) [SbSe₃Te₃ octahedron, angles 82 to 96°]", "Te": "3 Sb (2 at 3.05 and 1 at 3.17 Å) and 2 Sn at 3.20 Å", "Se1": "3 Sb (1 at 2.74 and 2 at 2.85 Å) and 1 Sn at 2.98 Å", "Se2": "3 Sn (2 at 2.73 and 1 at 2.76 Å)"}, "shortest_distances_of_other_pairs_Å": {"Sn–Sn": 3.77, "Sn–Sb": 3.83, "Sb–Sb": 3.97}, "lowest_mixture_of_other_formulas": [{"formula": "Sb2Te2Se", "space_group": "R-3m", "share_of_atoms": 0.5, "formation_energy_eV_per_atom": -0.194, "structure_is_from": "the Materials Project"}, {"formula": "SnSe2", "space_group": "P-3m1", "share_of_atoms": 0.3, "formation_energy_eV_per_atom": -0.443, "structure_is_from": "the Materials Project"}, {"formula": "SnSe", "space_group": "Pnma", "share_of_atoms": 0.2, "formation_energy_eV_per_atom": -0.478, "structure_is_from": "the Materials Project"}], "energy_above_that_mixture_meV_per_atom": 74}, "notes_on_the_results": {"notes": ["Through its 2 Te and 4 Se, Sn shares a face with 1 Sb, edges with 4 Sn, and corners with 6 Sb. Through its 3 Te and 3 Se, Sb shares a face with 1 Sn, edges with 6 Sb, and corners with 6 Sn.", "The formation energy is relative to grey Sn, rhombohedral Sb, trigonal Te and trigonal Se.", "No moments survive from a start with parallel spins."]}, "run_times": {"relaxation_and_ground_state": ["The learned potential PET-MAD, first guess at the structure, which DFT may not use (10 atoms): 16 s on 4 vCPUs (Intel Xeon).", "r²SCAN+rVV10 single point, 2 runs (10 atoms): 15 s (120 k-points, light settings) and 19 s (30 k-points, spin-polarised) on 4 vCPUs (AMD EPYC).", "r²SCAN+rVV10 single point, 2 runs (10 atoms): 11 s (120 k-points, spin-polarised, light settings) and 17 s (336 k-points) on 16 vCPUs (AMD EPYC).", "r²SCAN+rVV10 relaxation (10 atoms, 120 k-points, 11 steps): 29 s on 16 vCPUs (AMD EPYC).", "r²SCAN+rVV10 single point with band energies (10 atoms, 150 k-points, bands at 241 k-points): 17 s on 16 vCPUs (AMD EPYC).", "r²SCAN+rVV10 single point with density of states (10 atoms, 60 k-points, 480-point k-mesh for the density of states): 16 s on 16 vCPUs (AMD EPYC).", "r²SCAN+rVV10+SOC single point with density of states (10 atoms, 60 k-points, 480-point k-mesh for the density of states): 41 s on 16 vCPUs (AMD EPYC).", "Together these used 38 vCPU-minutes."]}}